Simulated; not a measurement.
{"formula": "ZrTi2NiPd3As4", "space_group": "Pm", "property": "relaxed structure and formation energy", "method": {"name": "r²SCAN", "program": "dft", "known_error": "On compounds other than oxides and halides in our tests, it missed measured formation enthalpies by 0.06 eV per atom and volumes by 1.6% on average. Its competing phases and elements may have used any of our builds. Put on one zero, their energies agreed within 0.13 meV per atom in nine of ten, but about one magnetic run in fifty ended in another state."}, "notes": ["A learned potential took the relaxation's first steps, and DFT finished it. No distortion of lower symmetry was looked for, except any that an order of spins or orbitals brings, so the crystal may be unstable against one.", "The hull is built from a list of measured and predicted phases of these elements, in the same method. Most of those were relaxed by a learned potential and then loosely by DFT, which in a few left the potential's cell as it was.", "In our tests the cohesive energies of 22 transition metals missed by 0.4 eV per atom on average, and a compound carries its elements' errors in proportion.", "The states at the Fermi level are averaged over about 0.1 eV.", "A label such as Ti1 counts that element's sites, in the structure's order.", "The formation energy is relative to ω-Zr (lower in r²SCAN than its usual form), ω-Ti (lower in r²SCAN than its usual form), ferromagnetic fcc Ni, fcc Pd (ferromagnetic in r²SCAN, unlike the real metal; the moments lower that metal by about 10 meV per Pd atom) and black As (not its usual form).", "Our list of phases has no other structure of this formula, so none was compared."], "values": {"formation_energy_eV_per_atom": -0.782, "energy_above_hull_meV_per_atom": 32, "cohesive_energy_eV_per_atom": 4.74, "band_gap_eV": 0.0, "states_at_fermi_level_per_eV_per_atom": 0.16, "unenhanced_sommerfeld_coefficient_mJ_per_K2_per_mol_of_atoms": 0.38, "density_g_per_cm3": 7.76, "volume_Å3_per_atom": 16.82, "magnetic_order": "none", "dimensions_of_bonding": 3, "is_polar": true, "nearest_neighbours_Å": {"Ni–As": 2.39, "Pd–As": 2.44, "Zr–As": 2.6, "Ti–As": 2.62}, "neighbours": {"Zr": "5 As (1 at 2.60, 2 at 2.72 and 2 at 2.80 Å), 4 Pd (1 at 2.97, 2 at 3.00 and 1 at 3.23 Å), 2 Ni at 3.01 Å and 2 Ti at 3.37 and 3.42 Å", "Ti1": "5 As (2 at 2.62, 1 at 2.65 and 2 at 2.72 Å), 4 Pd (1 at 2.85, 2 at 2.95 and 1 at 3.14 Å), 2 Ni at 2.93 Å, 2 Zr at 3.37 and 3.42 Å and 2 Ti at 3.42 Å", "Ti2": "5 As (2 at 2.63, 1 at 2.72 and 2 at 2.81 Å), 1 Ni at 2.84 Å, 5 Pd (2 at 2.87, 2 at 2.93 and 1 at 3.10 Å) and 2 Ti at 3.42 Å", "Ni": "4 As (1 at 2.39, 2 at 2.45 and 1 at 2.50 Å), 2 Pd at 2.68 Å, 3 Ti (1 at 2.84 and 2 at 2.93 Å) and 2 Zr at 3.01 Å [NiAs₄ tetrahedron, angles 94 to 116°]", "Pd1": "4 As (1 at 2.46, 2 at 2.48 and 1 at 2.53 Å), 2 Ni at 2.68 Å, 3 Ti (1 at 2.85 and 2 at 2.87 Å) and 1 Zr at 3.23 Å [PdAs₄ tetrahedron, angles 97 to 116°]", "Pd2": "4 As (1 at 2.44, 2 at 2.54 and 1 at 2.75 Å), 2 Pd at 2.86 Å, 3 Ti (2 at 2.93 and 1 at 3.14 Å) and 1 Zr at 2.97 Å [PdAs₄ tetrahedron, uneven bonds, angles 94 to 120°]", "Pd3": "4 As (2 at 2.45, 1 at 2.51 and 1 at 2.78 Å), 2 Pd at 2.86 Å, 3 Ti (2 at 2.95 and 1 at 3.10 Å) and 2 Zr at 3.00 Å", "As1": "4 Pd (2 at 2.45, 1 at 2.46 and 1 at 2.75 Å) and 3 Ti (2 at 2.63 and 1 at 2.65 Å)", "As2": "2 Pd at 2.44 and 2.53 Å, 2 Ni at 2.45 Å, 1 Zr at 2.60 Å and 2 Ti at 2.81 Å", "As3": "3 Pd (2 at 2.48 and 1 at 2.51 Å), 1 Ni at 2.50 Å, 2 Ti at 2.72 Å and 2 Zr at 2.72 Å", "As4": "1 Ni at 2.39 Å, 3 Pd (2 at 2.54 and 1 at 2.78 Å), 3 Ti (2 at 2.62 and 1 at 2.72 Å) and 2 Zr at 2.80 Å"}, "shortest_distances_of_other_pairs_Å": {"Zr–Zr": 3.81, "Ni–Ni": 3.81}, "lowest_mixture_of_other_formulas": [{"formula": "Ti3Ni2Pd2As4", "space_group": "Pm", "share_of_atoms": 0.5, "formation_energy_eV_per_atom": -0.757, "structure_is_from": "OQMD"}, {"formula": "Zr3Pd4As4", "space_group": "Pm", "share_of_atoms": 0.315, "formation_energy_eV_per_atom": -0.934, "structure_is_from": "OQMD"}, {"formula": "TiAs", "space_group": "P6_3/mmc", "share_of_atoms": 0.091, "formation_energy_eV_per_atom": -1.06, "structure_is_from": "the Materials Project"}, {"formula": "Pd5As2", "space_group": "P6_3", "share_of_atoms": 0.059, "formation_energy_eV_per_atom": -0.376, "structure_is_by_analogy": true}, {"formula": "ZrPd5As", "space_group": "P4/mmm", "share_of_atoms": 0.035, "formation_energy_eV_per_atom": -0.662, "structure_is_from": "Alexandria"}], "energy_above_that_mixture_meV_per_atom": 32}, "structure": {"cell": {"a": 6.495, "b": 3.809, "c": 7.482, "beta": 89.9}, "sites": [["Zr", "1a", 0, 0, 0], ["Ti", "1a", 0.4955, 0, 0.1336], ["Ti", "1b", 0.5714, 0.5, 0.5068], ["Ni", "1b", 0.6703, 0.5, 0.8768], ["Pd", "1a", 0.4124, 0, 0.7593], ["Pd", "1a", 0.8841, 0, 0.3837], ["Pd", "1b", 0.1835, 0.5, 0.2658], ["As", "1a", 0.3011, 0, 0.4457], ["As", "1a", 0.7964, 0, 0.7009], ["As", "1b", 0.2924, 0.5, 0.9436], ["As", "1b", 0.7661, 0.5, 0.185]], "relaxed_in": "r²SCAN", "before_relaxation": {"source": "a calculated one from the Open Quantum Materials Database", "space_group": "Pm", "cell": {"a": 6.47, "b": 3.845, "c": 7.555, "beta": 90.1}, "sites": [["Zr", "1a", 0, 0, 0], ["Ti", "1a", 0.496, 0, 0.1325], ["Ti", "1b", 0.5719, 0.5, 0.5035], ["Ni", "1b", 0.6726, 0.5, 0.8751], ["Pd", "1a", 0.4105, 0, 0.7567], ["Pd", "1a", 0.8863, 0, 0.383], ["Pd", "1b", 0.1866, 0.5, 0.2632], ["As", "1a", 0.2991, 0, 0.4446], ["As", "1a", 0.7991, 0, 0.6984], ["As", "1b", 0.2924, 0.5, 0.9399], ["As", "1b", 0.7665, 0.5, 0.1849]]}}, "notes_on_the_results": {"notes": ["Through its 5 As, Zr shares edges with 2 Zr, 2 Ti, 2 Ni and 4 Pd, and corners with 8 Ti, 2 Ni and 6 Pd. Through its 5 As, Ti1 shares edges with 2 Zr, 4 Ti, 2 Ni and 4 Pd, and corners with 4 Zr and 8 Pd. Through its 5 As, Ti2 shares edges with 4 Ti, 1 Ni and 5 Pd, and corners with 4 Zr, 3 Ni and 5 Pd. Through its 4 As, Ni shares edges with 2 Zr, 3 Ti and 2 Pd, and corners with 2 Zr, 3 Ti, 2 Ni (Ni–As–Ni 102°) and 6 Pd. Through its 4 As, Pd1 shares edges with 1 Zr, 3 Ti and 2 Ni, and corners with 3 Zr, 3 Ti and 8 Pd (Pd–As–Pd 101 to 129°). Through its 4 As, Pd2 shares edges with 1 Zr, 3 Ti and 2 Pd, and corners with 3 Zr, 5 Ti, 4 Ni and 4 Pd (Pd–As–Pd 97 to 117°). Through its 4 As, Pd3 shares edges with 2 Zr, 3 Ti and 2 Pd, and corners with 5 Ti, 2 Ni and 6 Pd (Pd–As–Pd 102 to 129°).", "No lower state came from starting with parallel spins.", "It has no gap, as the valence and conduction bands overlap, by at least 0.35 eV."]}, "run_times": {"relaxation_and_ground_state": ["The learned potential PET-OMat, first guess at the structure, which DFT may not use (11 atoms): 7 s on 4 vCPUs (AMD EPYC).", "r²SCAN single point, 2 runs (11 atoms): 20 s (168 k-points, light settings) and 26 s (54 k-points, spin-polarised) on 4 vCPUs (Intel Xeon).", "r²SCAN single point, 3 runs (11 atoms): from 13 s (480 k-points) to 19 s (168 k-points, spin-polarised, light settings) on 16 vCPUs, summing to 46 s.", "r²SCAN relaxation (11 atoms, 210 k-points, 6 steps): 22 s on 16 vCPUs (Intel Xeon).", "r²SCAN single point with band energies, 3 runs (11 atoms, 240 k-points): from 10 s (bands at 29 k-points) to 78 s (bands at 1,109 k-points) on 16 vCPUs, summing to 1.8 min.", "r²SCAN single point with band energies (11 atoms, 240 k-points, bands at 10 k-points): 29 s on 4 vCPUs (Intel Xeon).", "Together these used 53 vCPU-minutes."]}}